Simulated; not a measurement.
{"formula": "Ga2O3", "crystal": "β-Ga2O3", "space_group": "C2/m", "property": "how much a point defect lowers the lattice thermal conductivity", "of": {"defect": "B on Ga's site", "site": "4i (0.0907, 0, 0.295)", "charge": 0, "unpaired_electrons": 0, "guest's_distance_from_that_site_in_r²SCAN_Å": 0.57, "masses_amu": {"B": 10.8, "Ga": 69.7}, "1e20_per_cm3_as_percent_of_the_atoms": 0.11}, "series": ["Defects on Ga's site in β-Ga2O3, at a charge of 0, as scatterers of heat", "B on Ga's site in β-Ga2O3, at each charge, as a scatterer of heat", "B on Ga's site in different crystals, at a charge of 0, as a scatterer of heat"], "method": {"programs": "VASP 6.6.1 for the forces, phono3py 4.13 for three-phonon scattering and the Boltzmann equation, FourPhonon 1.3 for four-phonon scattering, and our own scripts for the sum over the three lowest branches, isotope scattering (by Tamura's formula), relaxations, force constants and T-matrix", "steps": ["The defect's spin and starting structure were taken from a separate search of ours in VASP, among several structures. By that search's energies in r²SCAN, set against HSE06's band edges, this is its stable charge for Fermi levels from 1.15 to 4.2 eV above the valence-band top, in a gap of 4.2 eV.", "It was relaxed in r²SCAN in supercells of 90 and 160 sites, and from r²SCAN's structure in HSE06 and in PBEsol in 90, each at that method's own lattice constants. Its distances and stretching constants are given for the large supercell in r²SCAN, and for the small one in the other two.", "In each of those, force constants were calculated for the guest and its first neighbours, and for any far-moved or spin-bearing atoms and their neighbours, by moves of ±0.02 Å, with symmetry used for equivalent atoms. In r²SCAN's small supercell that was done for the nearest 18 atoms, out to about the second neighbours, and every method takes the outer ones' part from there. HSE06 and PBEsol take the change from the small supercell to the large one from r²SCAN. Further out, to about 9 Å, the change in the force constants comes from the defect's strain and the pure crystal's third-order constants.", "Each phonon's rate of scattering is the T-matrix's, which holds to all orders for one defect in an endless crystal (after Mingo and others, 2010). It's averaged over the defect's orientations, multiplied by the concentration, and added to the phonon's other rates. A rate that is given for a frequency is a weighted mean over the phonons within about 12% of it, each scaled to it as the fourth power (or within about 20% and as the square, for the pure crystal's). So near a sharp resonance it can be far from the rate at that very frequency. Mass and bonds interfere, so their separate parts don't add up to the whole. A resonance here is a frequency at which one scattering channel's phase shift rises through an odd multiple of π/2, where that channel scatters as strongly as it can. It may be sharp or very broad, and is counted only if the shift goes on by at least 0.1π before it falls back. The shifts are found with the crystal's spectrum smoothed over about 0.2% of its highest frequency, so a resonance that needs a sharper feature of that spectrum, such as a flat band's edge, isn't counted. In 200 tests on coarser grids of frequencies and wavevectors, 96% gave the same result within 3%. In the others the lowest resonance moved by up to 60%, or was found on only one grid.", "The pure crystal was relaxed in each method, at 0 K and with no thermal expansion. HSE06's was relaxed in r²SCAN with the hybrid's change in the forces and stress added, as found in a supercell of 90 atoms.", "Its harmonic force constants come from moving each atom by ±0.02 Å, in r²SCAN in a supercell of 160 atoms. HSE06's and PBEsol's are those, plus the method's own difference from r²SCAN in 90 atoms. Each supercell has one k-point, away from Γ, and a cutoff of 420 eV. The dipoles' long-range part has VASP's Born charges in PBEsol, and the electronic permittivity in r²SCAN from our DFT code. It's multiplied by 1.05 in HSE06 and 0.91 in PBEsol, as fitted to their distant force constants.", "Its third- and fourth-order constants were fitted to the forces in small, randomly shaken supercells, in r²SCAN and in PBEsol. HSE06 has no fit of its own. It takes r²SCAN's, with the third order multiplied by 0.99, the ratio of the two methods' cubic forces in one shaken supercell.", "The conductivity is the lattice's alone, with three-phonon, four-phonon and natural isotope scattering, and is a mean over directions unless one is named. Relaxation times were summed over a mesh of 2,990 wavevectors, except in the three lowest branches, which our own script summed over 6,000 distinct ones that crowd towards Γ. There the three- and four-phonon rates are interpolated, with the three-phonon ones near Γ calculated on meshes two and four times as fine. For longer waves than were calculated, both are taken to fall as the square of the frequency. What the full solution of the Boltzmann equation adds to the relaxation times' result was taken from a mesh of 126 wavevectors, and the tunnelling between branches was added."], "known_error": "This method missed our pass mark against measurements at 300 K. For 11 impurities that give few free carriers, r²SCAN's added thermal resistivity is typically off by a factor of 1.6, either way, where the mark was 1.5. The worst three are off by 2.5 to 3, and the conductivity itself typically by 22%. Of 21 pairs of their samples that differ clearly, 15 are in the right order. A twelfth impurity gave no result. No oxide is in that check. The change in the force constants is cut off beyond the nearest atoms, in every method alike. Against r²SCAN's own forces for a frozen sound wave, on ten dopants, that put the bonds' part of the scattering off by about 10% in the middle of the acoustic band, and by a typical factor of 1.5 (2.7 at worst) at the lowest frequencies tested, either way. Against published calculations of 12 defects, r²SCAN's added resistivity is within 40% for nine. For three shallow dopants it's about two to four times smaller than theirs, which we haven't explained."}, "results": {"r²SCAN": {"mean_conductivity_at_300_K_W_per_m_K": {"pure": 19.0, "1e17 per cm³": 19.0, "1e18 per cm³": 19.0, "1e19 per cm³": 18.7, "1e20 per cm³": 16.5, "1e21 per cm³": 10.0}, "defects_per_cm3_that_lower_it_by": {"a tenth": 6.8e+19, "half": "over 1e21"}, "with_1e20_defects_per_cm3": {"fall_at_300_K_percent": 14, "added_thermal_resistivity_at_300_K_m_K_per_kW": 8.2, "conductivity_at_300_K_with_part_of_the_scattering_W_per_m_K": {"the change of mass alone": 18.2, "the change of the bonds alone": 16.3}, "other_conductivities_W_per_m_K": {"along a, at 300 K": {"pure": 14.1, "with_defects": 12.5}, "along b, at 300 K": {"pure": 24.5, "with_defects": 20.9}, "across a and b, at 300 K": {"pure": 18.6, "with_defects": 16.0}, "at 200 K": {"pure": 32.5, "with_defects": 25.8}, "at 400 K": {"pure": 13.6, "with_defects": 12.2}, "at 600 K": {"pure": 8.71, "with_defects": 8.17}, "with boundaries that limit free paths to 20 nm, at 300 K": {"pure": 6.17, "with_defects": 5.46}, "with boundaries that limit free paths to 100 nm, at 300 K": {"pure": 10.2, "with_defects": 8.7}, "with boundaries that limit free paths to 1000 nm, at 300 K": {"pure": 15.0, "with_defects": 12.7}}, "below_which_half_of_the_heat_is_carried_by_relaxation_times_at_300_K": {"frequency_THz": {"pure": 2.3}, "free_path_nm": {"pure": 79}}, "mean_scattering_rates_of_phonons_at_300_K_per_ns": {"1 THz": {"by_the_defects": 0.35, "by_their_mass_alone": 0.054, "by_their_bonds_alone": 0.31, "in_the_pure_crystal": 16}, "1.5 THz": {"by_the_defects": 1.6, "by_their_mass_alone": 0.26, "by_their_bonds_alone": 1.5, "in_the_pure_crystal": 36}, "2 THz": {"by_the_defects": 5.0, "by_their_mass_alone": 0.9, "by_their_bonds_alone": 5.2, "in_the_pure_crystal": 63}, "3 THz": {"by_the_defects": 21, "by_their_mass_alone": 4.0, "by_their_bonds_alone": 31, "in_the_pure_crystal": 130}, "4 THz": {"by_the_defects": 53, "by_their_mass_alone": 16, "by_their_bonds_alone": 57, "in_the_pure_crystal": 210}, "6 THz": {"by_the_defects": 87, "by_their_mass_alone": 45, "by_their_bonds_alone": 79, "in_the_pure_crystal": 320}}}, "lowest_resonance": {"frequency_THz": 5.8}, "the_guest's_neighbours": [{"to": "1 O", "distance_Å": 1.39, "stretching_constant_eV_per_Å2": 20.7}, {"to": "2 O", "distance_Å": 1.42, "stretching_constant_eV_per_Å2": 16.5}, {"to": "1 O", "distance_Å": 2.53, "stretching_constant_eV_per_Å2": -2.8}], "Ga's_neighbours_in_the_pure_crystal": [{"to": "3 O", "distance_Å": 1.84, "stretching_constant_eV_per_Å2": 13.2}, {"to": "1 O", "distance_Å": 1.87, "stretching_constant_eV_per_Å2": 10.5}], "principal_stiffnesses_against_moving_that_atom_alone_eV_per_Å2": {"B": [12.5, 39.6, 42.3], "Ga in the pure crystal": [19.5, 24.7, 26.8]}}, "HSE06": {"mean_conductivity_at_300_K_W_per_m_K": {"pure": 16.4, "1e17 per cm³": 16.4, "1e18 per cm³": 16.4, "1e19 per cm³": 16.2, "1e20 per cm³": 14.4, "1e21 per cm³": 8.93}, "defects_per_cm3_that_lower_it_by": {"a tenth": 7.5e+19, "half": "over 1e21"}, "with_1e20_defects_per_cm3": {"fall_at_300_K_percent": 13, "added_thermal_resistivity_at_300_K_m_K_per_kW": 8.8, "conductivity_at_300_K_with_part_of_the_scattering_W_per_m_K": {"the change of mass alone": 15.8, "the change of the bonds alone": 14.2}, "other_conductivities_W_per_m_K": {"along a, at 300 K": {"pure": 12.1, "with_defects": 10.8}, "along b, at 300 K": {"pure": 20.9, "with_defects": 18.1}, "across a and b, at 300 K": {"pure": 16.3, "with_defects": 14.2}, "at 200 K": {"pure": 27.7, "with_defects": 22.3}, "at 400 K": {"pure": 11.8, "with_defects": 10.7}, "at 600 K": {"pure": 7.61, "with_defects": 7.18}, "with boundaries that limit free paths to 20 nm, at 300 K": {"pure": 5.65, "with_defects": 5.05}, "with boundaries that limit free paths to 100 nm, at 300 K": {"pure": 9.04, "with_defects": 7.83}, "with boundaries that limit free paths to 1000 nm, at 300 K": {"pure": 13.1, "with_defects": 11.2}}, "below_which_half_of_the_heat_is_carried_by_relaxation_times_at_300_K": {"frequency_THz": {"pure": 2.2}, "free_path_nm": {"pure": 74}}, "mean_scattering_rates_of_phonons_at_300_K_per_ns": {"1 THz": {"by_the_defects": 0.41, "by_their_mass_alone": 0.052, "by_their_bonds_alone": 0.37, "in_the_pure_crystal": 21}, "1.5 THz": {"by_the_defects": 1.8, "by_their_mass_alone": 0.26, "by_their_bonds_alone": 1.7, "in_the_pure_crystal": 47}, "2 THz": {"by_the_defects": 5.7, "by_their_mass_alone": 0.9, "by_their_bonds_alone": 5.7, "in_the_pure_crystal": 82}, "3 THz": {"by_the_defects": 22, "by_their_mass_alone": 3.6, "by_their_bonds_alone": 32, "in_the_pure_crystal": 160}, "4 THz": {"by_the_defects": 62, "by_their_mass_alone": 14, "by_their_bonds_alone": 66, "in_the_pure_crystal": 280}, "6 THz": {"by_the_defects": 87, "by_their_mass_alone": 49, "by_their_bonds_alone": 78, "in_the_pure_crystal": 380}}}, "lowest_resonance": {"frequency_THz": 5.8}, "the_guest's_neighbours": [{"to": "1 O", "distance_Å": 1.39, "stretching_constant_eV_per_Å2": 21.6}, {"to": "2 O", "distance_Å": 1.42, "stretching_constant_eV_per_Å2": 16.9}, {"to": "1 O", "distance_Å": 2.54, "stretching_constant_eV_per_Å2": -2.9}], "Ga's_neighbours_in_the_pure_crystal": [{"to": "3 O", "distance_Å": 1.84, "stretching_constant_eV_per_Å2": 12.8}, {"to": "1 O", "distance_Å": 1.87, "stretching_constant_eV_per_Å2": 9.9}], "principal_stiffnesses_against_moving_that_atom_alone_eV_per_Å2": {"B": [13.1, 41.8, 44.5], "Ga in the pure crystal": [19.4, 24.2, 26.8]}}, "PBEsol": {"mean_conductivity_at_300_K_W_per_m_K": {"pure": 17.2, "1e17 per cm³": 17.2, "1e18 per cm³": 17.2, "1e19 per cm³": 16.9, "1e20 per cm³": 14.7, "1e21 per cm³": 8.78}, "defects_per_cm3_that_lower_it_by": {"a tenth": 6.1e+19, "half": "over 1e21"}, "with_1e20_defects_per_cm3": {"fall_at_300_K_percent": 15, "added_thermal_resistivity_at_300_K_m_K_per_kW": 10, "conductivity_at_300_K_with_part_of_the_scattering_W_per_m_K": {"the change of mass alone": 16.5, "the change of the bonds alone": 14.4}, "other_conductivities_W_per_m_K": {"along a, at 300 K": {"pure": 12.5, "with_defects": 10.9}, "along b, at 300 K": {"pure": 22.4, "with_defects": 19.0}, "across a and b, at 300 K": {"pure": 16.8, "with_defects": 14.1}, "at 200 K": {"pure": 29.1, "with_defects": 22.6}, "at 400 K": {"pure": 12.3, "with_defects": 11.0}, "at 600 K": {"pure": 7.93, "with_defects": 7.38}, "with boundaries that limit free paths to 20 nm, at 300 K": {"pure": 5.83, "with_defects": 5.14}, "with boundaries that limit free paths to 100 nm, at 300 K": {"pure": 9.48, "with_defects": 8.03}, "with boundaries that limit free paths to 1000 nm, at 300 K": {"pure": 13.8, "with_defects": 11.5}}, "below_which_half_of_the_heat_is_carried_by_relaxation_times_at_300_K": {"frequency_THz": {"pure": 2.2}, "free_path_nm": {"pure": 72}}, "mean_scattering_rates_of_phonons_at_300_K_per_ns": {"1 THz": {"by_the_defects": 0.44, "by_their_mass_alone": 0.061, "by_their_bonds_alone": 0.41, "in_the_pure_crystal": 18}, "1.5 THz": {"by_the_defects": 2.1, "by_their_mass_alone": 0.3, "by_their_bonds_alone": 2.2, "in_the_pure_crystal": 40}, "2 THz": {"by_the_defects": 7.2, "by_their_mass_alone": 1.1, "by_their_bonds_alone": 8.8, "in_the_pure_crystal": 70}, "3 THz": {"by_the_defects": 30, "by_their_mass_alone": 5.2, "by_their_bonds_alone": 53, "in_the_pure_crystal": 140}, "4 THz": {"by_the_defects": 59, "by_their_mass_alone": 19, "by_their_bonds_alone": 61, "in_the_pure_crystal": 230}, "6 THz": {"by_the_defects": 100, "by_their_mass_alone": 47, "by_their_bonds_alone": 89, "in_the_pure_crystal": 350}}}, "lowest_resonance": {"frequency_THz": 5.8}, "the_guest's_neighbours": [{"to": "1 O", "distance_Å": 1.4, "stretching_constant_eV_per_Å2": 20.1}, {"to": "2 O", "distance_Å": 1.43, "stretching_constant_eV_per_Å2": 15.8}, {"to": "1 O", "distance_Å": 2.47, "stretching_constant_eV_per_Å2": -3.2}], "Ga's_neighbours_in_the_pure_crystal": [{"to": "3 O", "distance_Å": 1.84, "stretching_constant_eV_per_Å2": 12.2}, {"to": "1 O", "distance_Å": 1.87, "stretching_constant_eV_per_Å2": 9.6}], "principal_stiffnesses_against_moving_that_atom_alone_eV_per_Å2": {"B": [10.4, 38.9, 41.2], "Ga in the pure crystal": [18.0, 22.8, 25.0]}}}, "agreement": "At 300 K, 1e20 of these defects per cm³ lower the mean conductivity by 14% in r²SCAN, 13% in HSE06 and 15% in PBEsol. So the methods roughly agree on the added resistivity, whose largest value is 1.21 times the smallest. Beside that of the Ga that it replaces, the guest's mean stiffness is 33% higher in r²SCAN, 41% higher in HSE06 and 38% higher in PBEsol. In every method the change of the bonds alone scatters more than that of mass. The lowest resonance is at 5.8 THz in r²SCAN, 5.8 THz in HSE06 and 5.8 THz in PBEsol.", "structure": {"host": {"cell_in_Å": {"r²SCAN": {"a": 12.276, "b": 3.047, "c": 5.822, "β": 103.8}, "HSE06": {"a": 12.285, "b": 3.042, "c": 5.807, "β": 103.736}, "PBEsol": {"a": 12.273, "b": 3.049, "c": 5.811, "β": 103.733}}, "sites_in_r²SCAN": [["Ga", "4i", 0.0907, 0.0, 0.295], ["Ga", "4i", 0.3412, 0.0, 0.1853], ["O", "4i", 0.1647, 0.0, 0.6094], ["O", "4i", 0.1733, 0.0, 0.0629], ["O", "4i", 0.4963, 0.0, 0.7561]], "starting_structure": "a measured one from the Crystallography Open Database"}, "the_guest's_place_in_r²SCAN_as_fractions_of_the_cell": [0.063, 0.0, 0.36], "nearby_atoms_in_r²SCAN_in_Å_from_the_guest_with_x_along_a_and_y_in_the_plane_of_a_and_b": [["B", 0.0, 0.0, 0.0], ["O", 0.67, 0.0, 1.22], ["O", -0.48, -1.23, -0.52], ["O", -0.48, 1.23, -0.52], ["O", 1.82, 0.0, -1.75], ["O", -2.88, 0.0, 0.19], ["Ga", 0.45, 2.91, -0.37], ["Ga", 0.45, -2.91, -0.37], ["Ga", 0.51, -1.53, 2.57], ["Ga", 0.51, 1.53, 2.57], ["Ga", -2.48, -1.49, -0.99], ["O", -1.4, -1.52, 2.26], ["Ga", -2.48, 1.49, -0.99], ["O", -1.4, 1.52, 2.26], ["Ga", -2.41, 0.0, 1.97], ["O", -2.32, 0.0, -2.38]]}, "notes": {"on all the methods": ["These values are for this defect alone, spread at random, with no clusters or precipitates. The higher concentrations may be far more than the crystal can dissolve.", "In r²SCAN the guest has moved 0.6 Å off the site of the Ga that it replaces, so it isn't a plain substitution.", "Spin–orbit coupling is left out.", "In r²SCAN, the added resistivity at 1e20 per cm³ changes by 3.3% without the finest mesh of wavevectors, by relaxation times, and by 0.36% if the second neighbours' own force constants come from the strain alone.", "One of the pure crystal's shear moduli can be found from its long waves in two ways, which elasticity requires to agree. As speeds of sound, they differ by 8% in r²SCAN, probably from errors in the supercell's most distant force constants. ", "The pure crystal's own force constants and scattering rates were calculated once beforehand, in 1,291 core-hours, which the runs below leave out."]}, "run_times": ["r²SCAN relaxation in VASP, 2 runs (90 atoms): 475 to 1,580 s each on 16 vCPUs (Intel Xeon).", "r²SCAN force constants in VASP, 6 runs (90 atoms): 1,294 to 2,272 s each on 16 vCPUs (AMD EPYC, Intel Xeon).", "the change in the force constants, and the supercell's stability, 4 runs: 2 to 3 s each on 4 vCPUs (AMD EPYC, Intel Xeon).", "r²SCAN relaxation in VASP (160 atoms): 1,771 s on 32 vCPUs (AMD EPYC).", "r²SCAN force constants in VASP, 4 runs (160 atoms): 1,465 to 2,805 s each on 32 vCPUs (AMD EPYC, Intel Xeon).", "the T-matrix, and the Boltzmann equation in phono3py, 3 runs: 133 to 219 s each on 16 vCPUs (AMD EPYC, Intel Xeon).", "the scattering's phase shifts, for any resonances, 3 runs: 71 to 86 s each on 16 vCPUs (AMD EPYC).", "HSE06 relaxation in VASP, 2 runs (90 atoms): 721 to 1,952 s each on 32 vCPUs (AMD EPYC).", "HSE06 force constants in VASP, 4 runs (90 atoms): 2,681 to 3,426 s each on 32 vCPUs (AMD EPYC, Intel Xeon).", "PBEsol relaxation in VASP (90 atoms): 349 s on 16 vCPUs (AMD EPYC).", "PBEsol force constants in VASP (90 atoms): 1,259 s on 16 vCPUs (Intel Xeon)."]}